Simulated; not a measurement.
{"title": "On InF₃(01-12), one In atom takes 2 PEt₃", "sort": "ligand addition", "process": "A model of a step in thermal atomic layer etching. Materials and reagents are varied systematically, so this pair needn't be a known or workable etch.", "surface": "InF₃(01-12). The reacting atom is one of the top In atoms, chosen for its low coordination. It starts with 6 F as neighbours, of which no F is terminal.", "notation": "Each energy is that of its equation's right side less the left, so it's negative where energy is released. What isn't in square brackets is a gas. PEt₃ is triethylphosphine.", "series": [{"series": "On fluorides and fluorinated surfaces, a metal atom takes 2 PEt₃", "what_changes": "the surface", "here": "InF₃(01-12)"}, {"series": "On InF₃(01-12), one In atom takes 2 of a neutral base", "what_changes": "the ligand", "here": "PEt₃"}, {"series": "On InF₃(01-12), one In atom takes one PEt₃ after another", "what_changes": "their number", "here": 2}], "method": {"slab": "The slab was cut from the crystal, at r²SCAN+rVV10's lattice, as a stoichiometric and nonpolar one whose ending the learned potential PET-MAD chose. Both its sides were relaxed in r²SCAN+rVV10 before its lowest atoms were held. As it relaxed, the face rebuilt itself, so that its top octahedra share edges in pairs, and none has a terminal F. For this record DFT relaxed all but the 24 held atoms of the slab's 96 (In₂₄F₇₂), in a periodic cell of 11.46 by 11.74 Å at 61° (1.17 nm²) that is 30 Å high.", "dft": "Plane-wave PAW DFT in our DFT code, with a cutoff of 570 eV (around which the plane waves fade out), the Γ point alone, Gaussian smearing of 0.02 eV and a dipole correction. Each gas is one molecule in a box, at the same cutoff. Structures were converged on r²SCAN+rVV10's own forces, to 0.03 eV/Å unless a doubt says otherwise, by our optimiser, in which a learned potential only chooses the next point. Each energy is then a single point with a search for lower electronic states, magnetic ones included. The values in HSE06-D3(BJ), rev-vdW-DF2, RPBE and ωB97M-V are such single points on r²SCAN+rVV10's structures, and not those methods' own minima or saddles. RPBE has no dispersion term, so can put a state that dispersion binds, as it does a large adsorbed molecule, far too high.", "search": "Each changed surface was searched with the potential PET-MAD-S 1.6, learned from r²SCAN without spin, with D3(BJ) added, in 144 to 768 relaxations from random starts, short hot dynamics, ligands placed anew and hops of anions. Only forms in which every ligand is whole and bonded to the reacting atom, and no other metal atom has moved by over 1.6 Å, were counted. Those counts include a deeper search, from new starts and with more moves of anions, for the surface with 2 PEt₃ on its In atom and the surface without its In atom and 3 F. The vacancy was also searched without the limit on moves, which found nothing over 0.1 eV below the given form. More starts were then made from these states' forms and their relatives' (with other ligands, or more or fewer, on this slab or a like one), and most were first relaxed and ranked with a second learned potential. Such a start led DFT to the given form of [the surface with 2 PEt₃ on its In atom] and [the surface without its In atom and 3 F]. This record's counts and times leave out that ranking, and the starts that weren't kept. Molecules' shapes and spins were searched with the learned potential OrbMol-v2. DFT relaxed the lowest one or few of each, and its own lowest is given. A lower form may exist.", "crystal": "The bulk crystal is InF₃ in the space group R-3c, relaxed in r²SCAN+rVV10, with a 5×5×5 mesh of k-points."}, "known_errors": ["This sort of step hasn't been checked against measurements on surfaces.", "A search with twice the effort and another seed led DFT to a form of one of the changed surfaces over 0.1 eV lower in 11 of 46 repeated cases (by up to 1.33 eV). Those repeats were made without any deeper search. On halides, slabs with 1.5 to 2.1 times the atoms changed 12 cases' energies by 0.076 eV on average (2.1% of their mean size), and by at most 0.22. VASP, on the same structures and where it found the same total moments, changed 26 cases' energies by 0.035 eV on average (1.3% of their mean size), and by at most 0.18. A finer k-mesh changed 24 cases' energies by 0.007 eV on average (0.2% of their mean size), and by at most 0.08.", "With two or more ligands on the atom, one search alone can miss a far lower form. ", "Molecules and crystals passed our check of the changes between like cases, against measured or tabulated enthalpies, which include the vibrations that these energies lack. r²SCAN+rVV10's mean errors, with their shares of the enthalpies' mean size, were 0.17 eV (5%) for 19 sublimations of halides, 0.10 eV (9%) for 13 gaseous dimers and adducts, 0.31 eV (33%) for 9 gas reactions that each exchange two to four F for Cl (half of it from InF₃ alone) and 0.33 eV (35%) for 4 reactions that form gaseous acetylacetonates. In the first two groups its values mostly lie above the enthalpies. On r²SCAN+rVV10's structures the four shares were 4, 8, 50 and 52% in HSE06-D3(BJ); 11, 10, 39 and 46% in rev-vdW-DF2; 43, 42, 41 and 53% in RPBE; 4, 5, 35 and 24% in ωB97M-V.", "Energies are electronic ones, extrapolated to no smearing, with no zero-point, thermal or entropy terms and no spin–orbit coupling. They hold for this slab and coverage, and the slab's size wasn't varied for this case.", "These are differences between minima. No barrier was calculated, nor any decomposition of the ligands, and each gas is the one written molecule, though some would condense or form larger ones."], "doubts": ["Some of these results are doubtful; see the notes after them."], "values": [{"quantity": "energy to take up the last ligand", "definition": "[the surface with 1 PEt₃ on its In atom] + PEt₃ → [the surface with 2 PEt₃ on its In atom]", "eV": {"r²SCAN+rVV10": -0.58, "HSE06-D3(BJ)": -0.73, "rev-vdW-DF2": -0.6, "RPBE": 0.25, "ωB97M-V": -0.57}, "agreement": "The 4 methods with dispersion agree on the sign, and span 0.16 eV, or 28% of r²SCAN+rVV10's value. RPBE, without dispersion, has the opposite sign to r²SCAN+rVV10."}, {"quantity": "energy for the atom to leave with its ligands", "definition": "[the surface with 2 PEt₃ on its In atom] → [the surface without its In atom and 3 F] + InF₃(PEt₃)₂", "eV": {"r²SCAN+rVV10": 3.98, "HSE06-D3(BJ)": 3.82, "rev-vdW-DF2": 3.22, "RPBE": 0.66, "ωB97M-V": 3.9}, "agreement": "The 4 methods with dispersion agree on the sign, and span 0.76 eV, or 19% of r²SCAN+rVV10's value. RPBE, without dispersion, has the same sign as r²SCAN+rVV10."}, {"quantity": "energy for the atom to leave as its plain halide", "definition": "[the starting surface] → [the surface without its In atom and 3 F] + InF₃", "eV": {"r²SCAN+rVV10": 4.86, "HSE06-D3(BJ)": 4.41, "rev-vdW-DF2": 3.85, "RPBE": 2.49, "ωB97M-V": 4.68}, "agreement": "The 4 methods with dispersion agree on the sign, and span 1.01 eV, or 21% of r²SCAN+rVV10's value. RPBE, without dispersion, has the same sign as r²SCAN+rVV10."}, {"quantity": "energy of the whole removal from this site", "definition": "[the starting surface] + 2 PEt₃ → [the surface without its In atom and 3 F] + InF₃(PEt₃)₂", "eV": {"r²SCAN+rVV10": 1.7, "HSE06-D3(BJ)": 1.38, "rev-vdW-DF2": 1.06, "RPBE": 0.56, "ωB97M-V": 1.74}, "agreement": "The 4 methods with dispersion agree on the sign, and span 0.68 eV, or 40% of r²SCAN+rVV10's value. RPBE, without dispersion, has the same sign as r²SCAN+rVV10."}, {"quantity": "energy of the whole removal from the bulk crystal", "definition": "[one In atom's share of the bulk crystal] + 2 PEt₃ → InF₃(PEt₃)₂", "eV": {"r²SCAN+rVV10": 0.51, "HSE06-D3(BJ)": 0.3, "rev-vdW-DF2": 0.15, "RPBE": 0.02, "ωB97M-V": 0.57}, "agreement": "The 4 methods with dispersion agree on the sign, and span 0.42 eV, or 82% of r²SCAN+rVV10's value."}], "notes": ["In the search for the surface with 2 PEt₃ on its In atom, the learned potential met a form 0.68 eV below the given one, in which a ligand broke up or bonded to another atom than a metal's, and which DFT didn't calculate. That form was passed over, so the state may be metastable.", "With 2 PEt₃, the In atom has moved 2.2 Å from its site, and is already partly removed."], "states": {"about": "All of these are r²SCAN+rVV10's, unless a key names another method. An atom's number is its place in the cell, and a bonded neighbour is any atom within about 1.3 times the sum of the covalent radii. A slab's gap and edges are those of the whole thin slab at its k-points, surface states and underside included, so they aren't the material's own. Where a molecule has no bound empty level, its LUMO is a state of its box. The dipole is the whole cell's, and is positive where its positive end is on top. Numbers differ from state to state. Positions are those of the reacting atom, its ligands and their bonded neighbours, or of the atoms around a vacancy, with the vacuum along +z.", "each": [{"state": "the starting surface", "formula": "In₂₄F₇₂", "bonded_neighbours_Å": {"In22": "F41 2.08, F42 2.08, F74 2.09, F86 2.09, F88 2.10, F91 2.13"}, "bonds_that_tie_it_to_the_surface_Å": {"In22": [2.08, 2.08, 2.09, 2.09, 2.1, 2.13]}, "bader_charges_e": {"In22": 2.23}, "gap_eV": {"r²SCAN+rVV10": 4.75, "HSE06-D3(BJ)": 6.19}, "band_edges_from_the_vacuum_eV": {"r²SCAN+rVV10": {"highest_filled": -9.62, "lowest_empty": -4.87}, "HSE06-D3(BJ)": {"highest_filled": -10.73, "lowest_empty": -4.55}}, "dipole_e_Å": -0.01, "positions_Å": "In22 2.01 -0.08 14.93; F41 0.46 1.10 15.64; F42 1.37 0.62 13.08; F74 3.32 1.38 15.64; F86 3.42 -1.03 13.72; F88 0.45 -1.48 14.90; F91 3.22 -1.28 16.20"}, {"state": "the surface with 1 PEt₃ on its In atom", "formula": "In₂₄PC₆H₁₅F₇₂", "other_starts_relaxed_by_dft_lie_higher_by_eV": [0.0, 0.08, 0.08], "bonded_neighbours_Å": {"In22": "F86 2.06, F42 2.10, F41 2.11, F88 2.12, F74 2.15, P97 2.61"}, "bonds_that_tie_it_to_the_surface_Å": {"In22": [2.06, 2.1, 2.11, 2.12, 2.15]}, "ligands'_bonds_to_metal_atoms_Å": ["PEt₃: P97–In22 2.61"], "rise_from_its_starting_place_Å": 0.23, "bader_charges_e": {"In22": 2.0, "P97": 1.66, "sum over the ligands": 0.43}, "gap_eV": {"r²SCAN+rVV10": 3.17, "HSE06-D3(BJ)": 4.02}, "dipole_e_Å": 0.75}, {"state": "the surface with 2 PEt₃ on its In atom", "formula": "In₂₄P₂C₁₂H₃₀F₇₂", "other_starts_relaxed_by_dft_lie_higher_by_eV": [0.35, 0.36, 0.39, 0.42], "bonded_neighbours_Å": {"In22": "F74 2.09, F86 2.11, F41 2.16, F91 2.22, P119 2.64, P97 2.65"}, "bonds_that_tie_it_to_the_surface_Å": {"In22": [2.09, 2.11, 2.16, 2.22]}, "ligands'_bonds_to_metal_atoms_Å": ["PEt₃: P97–In22 2.65", "PEt₃: P119–In22 2.64"], "rise_from_its_starting_place_Å": 1.94, "bader_charges_e": {"In22": 1.78, "P97": 1.65, "P119": 1.65, "sum over the ligands": 0.72}, "gap_eV": {"r²SCAN+rVV10": 3.01, "HSE06-D3(BJ)": 3.82}, "band_edges_from_the_vacuum_eV": {"r²SCAN+rVV10": {"highest_filled": -5.75, "lowest_empty": -2.74}, "HSE06-D3(BJ)": {"highest_filled": -6.25, "lowest_empty": -2.43}}, "dipole_e_Å": 1.32, "positions_Å": "In22 2.93 0.00 16.87; F41 1.11 0.95 16.20; F74 3.72 1.56 15.71; F86 3.05 -1.02 15.03; F91 4.47 -1.59 17.03; P97 4.19 1.38 18.75; C98 5.48 0.34 19.55; C99 6.69 0.09 18.65; C100 5.00 2.88 18.14; C101 5.71 3.72 19.20; C102 3.15 1.94 20.15; C103 1.90 2.67 19.69; H104 5.00 -0.61 19.81; H105 5.77 0.83 20.48; H106 7.41 -0.56 19.16; H107 6.40 -0.42 17.73; H108 7.20 1.02 18.39; H109 5.72 2.56 17.39; H110 4.23 3.45 17.62; H111 5.01 4.28 19.82; H112 6.36 4.42 18.67; H113 6.35 3.12 19.85; H114 2.91 1.06 20.76; H115 3.78 2.58 20.76; H116 2.13 3.51 19.03; H117 1.24 2.02 19.11; H118 1.33 3.04 20.54; P119 1.37 -1.46 18.43; C120 1.41 -1.13 20.23; C121 0.48 -2.04 21.03; C122 1.74 -3.23 18.27; C123 2.99 -3.70 19.00; C124 -0.37 -1.20 17.94; C125 -0.98 0.10 18.44; H126 1.14 -0.08 20.38; H127 2.45 -1.24 20.56; H128 0.54 -1.80 22.09; H129 0.75 -3.09 20.91; H130 -0.55 -1.92 20.71; H131 1.87 -3.39 17.20; H132 0.85 -3.78 18.57; H133 3.18 -4.74 18.71; H134 3.86 -3.12 18.71; H135 2.88 -3.65 20.08; H136 -0.95 -2.08 18.24; H137 -0.33 -1.18 16.85; H138 -0.40 0.96 18.11; H139 -1.07 0.13 19.53; H140 -1.97 0.20 18.01"}, {"state": "PEt₃", "formula": "PC₆H₁₅", "other_starts_relaxed_by_dft_lie_higher_by_eV": [0.1], "bader_charges_e": {"P1": 1.51}}, {"state": "the surface without its In atom and 3 F", "formula": "In₂₃F₆₉", "other_starts_relaxed_by_dft_lie_higher_by_eV": [0.22, 0.49, 0.71, 0.75], "bonded_neighbours_Å": {"F41": "In21 2.05, In8 2.10", "In21": "F40 1.93, F34 2.05, F41 2.05, F81 2.09, F69 2.09", "F40": "In21 1.93", "F84": "In9 2.07, In23 2.17", "F72": "In20 2.10, In17 2.14", "In23": "F59 2.07, F75 2.09, F68 2.10, F87 2.10, F74 2.15, F84 2.17", "F87": "In23 2.10, In9 2.14", "In9": "F84 2.07, F77 2.09, F82 2.10, F88 2.10, F43 2.10, F87 2.14"}, "gap_eV": {"r²SCAN+rVV10": 3.93, "HSE06-D3(BJ)": 5.39}, "dipole_e_Å": -0.36, "positions_Å": "In9 -5.19 -0.58 14.92; In21 -0.12 1.24 14.42; In23 -7.16 -3.26 14.96; F40 -0.06 1.31 16.34; F41 1.30 0.51 13.12; F72 3.00 3.24 15.85; F84 -6.94 -1.30 14.07; F87 -6.02 -2.05 16.24"}, {"state": "InF₃(PEt₃)₂", "formula": "InP₂C₁₂H₃₀F₃", "other_starts_relaxed_by_dft_lie_higher_by_eV": [0.11], "bonded_neighbours_Å": {"In1": "F4 2.03, F3 2.03, F2 2.03, P27 2.61, P5 2.61"}, "bader_charges_e": {"In1": 1.78, "F2": -0.79, "F3": -0.79, "F4": -0.79, "P5": 1.66, "P27": 1.66}, "homo_lumo_gap_eV": {"r²SCAN+rVV10": 5.62, "HSE06-D3(BJ)": 6.15}, "positions_Å": "In1 10.25 11.07 10.00; F2 12.01 11.82 10.71; F3 9.35 9.55 10.99; F4 9.44 11.87 8.32; P5 11.58 9.44 8.47; C6 13.12 8.80 9.23; C7 13.01 8.65 10.75; C8 12.10 10.27 6.93; C9 12.69 11.66 7.18; C10 10.64 7.98 7.90; C11 10.25 7.03 9.02; H12 13.37 7.85 8.74; H13 13.90 9.51 8.98; H14 12.17 8.02 11.04; H15 12.87 9.63 11.21; H16 13.92 8.21 11.15; H17 12.81 9.62 6.40; H18 11.20 10.35 6.31; H19 13.05 12.09 6.25; H20 13.52 11.63 7.89; H21 11.92 12.32 7.59; H22 11.22 7.47 7.12; H23 9.74 8.38 7.41; H24 9.61 6.23 8.64; H25 9.73 7.56 9.82; H26 11.14 6.55 9.45; P27 8.94 12.71 11.55; C28 9.74 14.35 11.73; C29 10.51 14.78 10.48; C30 8.80 12.03 13.24; C31 10.12 11.46 13.75; C32 7.22 13.03 11.05; C33 7.10 13.77 9.72; H34 8.97 15.07 12.02; H35 10.43 14.26 12.58; H36 9.87 14.80 9.60; H37 11.33 14.09 10.29; H38 10.92 15.79 10.62; H39 8.42 12.82 13.90; H40 8.05 11.24 13.19; H41 10.02 11.12 14.78; H42 10.93 12.19 13.71; H43 10.42 10.60 13.14; H44 6.72 13.57 11.86; H45 6.74 12.04 10.98; H46 6.05 13.84 9.42; H47 7.66 13.26 8.94; H48 7.48 14.79 9.80"}, {"state": "InF₃", "formula": "InF₃", "bonded_neighbours_Å": {"In1": "F4 1.92, F3 1.92, F2 1.92"}, "bader_charges_e": {"In1": 2.05, "F4": -0.68}}]}, "notes_on_the_results": {"doubts": ["In the surface with 2 PEt₃ on its In atom the ligands come within 2.1 Å of their periodic images, so its energy is that of a crowded layer."]}, "run_times": ["r²SCAN+rVV10 relaxation in our DFT code, with the learned potential PET-MAD choosing the steps, 20 runs (92 to 140 atoms): 27 to 253 s each on 16 vCPUs (AMD EPYC, AMD EPYC 9755, Intel Xeon).", "r²SCAN+rVV10 single point in our DFT code, with a search for lower electronic states, 20 runs (92 to 140 atoms): 34 to 158 s each on 16 vCPUs (AMD EPYC, AMD EPYC 9755, Intel Xeon, Intel Xeon 6975P-C).", "search for low forms with the learned potential PET-MAD and D3(BJ), 7 runs (92 to 140 atoms): 1,005 to 5,882 s each on 16 vCPUs (AMD EPYC, Intel Xeon).", "search for low forms with the learned potential PET-MAD and D3(BJ) (96 atoms): 1,426 s on 32 vCPUs (AMD EPYC).", "rev-vdW-DF2 single point in our DFT code, with a search for lower electronic states, 5 runs (92 to 140 atoms): 29 to 104 s each on 16 vCPUs (AMD EPYC, AMD EPYC 9755, Intel Xeon 6975P-C).", "RPBE single point in our DFT code, with a search for lower electronic states, 5 runs (92 to 140 atoms): 19 to 77 s each on 16 vCPUs (AMD EPYC, AMD EPYC 9755).", "HSE06-D3(BJ) single point in our DFT code, with a search for lower electronic states, 2 runs (92 to 96 atoms): 15 s each on one H200.", "ωB97M-V single point in our DFT code, with a search for lower electronic states, 2 runs (92 to 96 atoms): 20 to 52 s each on one H200.", "HSE06-D3(BJ) single point in our DFT code, with a search for lower electronic states, 3 runs (92 to 140 atoms): 12 to 16 s each on one H100.", "ωB97M-V single point in our DFT code, with a search for lower electronic states, 3 runs (92 to 140 atoms): 25 to 36 s each on one H100.", "search for a molecule's low forms with the learned potential OrbMol-v2, 3 runs (4 to 48 atoms): 20 to 300 s each on 8 vCPUs (AMD EPYC, Intel Xeon).", "r²SCAN+rVV10 relaxation of a molecule in our DFT code, with the learned potential OrbMol-v2 choosing the steps, 5 runs (4 to 48 atoms): 20 to 105 s each on 16 vCPUs (AMD EPYC).", "r²SCAN+rVV10 single point of a molecule in our DFT code, with a search for lower electronic states, 3 runs (4 to 22 atoms): 34 to 63 s each on 8 vCPUs (AMD EPYC).", "rev-vdW-DF2 single point of a molecule in our DFT code, with a search for lower electronic states, 2 runs (4 to 22 atoms): 21 to 40 s each on 8 vCPUs (AMD EPYC).", "RPBE single point of a molecule in our DFT code, with a search for lower electronic states, 2 runs (4 to 22 atoms): 11 to 18 s each on 8 vCPUs (AMD EPYC).", "HSE06-D3(BJ) single point of a molecule in our DFT code, with a search for lower electronic states (22 atoms): 15 s on one H200.", "ωB97M-V single point of a molecule in our DFT code, with a search for lower electronic states (22 atoms): 21 s on one H200.", "r²SCAN+rVV10 single point of a molecule in our DFT code, with a search for lower electronic states, 2 runs (48 atoms): 79 to 91 s each on 16 vCPUs (AMD EPYC).", "rev-vdW-DF2 single point of a molecule in our DFT code, with a search for lower electronic states (48 atoms): 96 s on 16 vCPUs (Intel Xeon 6975P-C).", "RPBE single point of a molecule in our DFT code, with a search for lower electronic states (48 atoms): 60 s on 16 vCPUs (Intel Xeon 6975P-C).", "HSE06-D3(BJ) single point of a molecule in our DFT code, with a search for lower electronic states (48 atoms): 14 s on one H100.", "ωB97M-V single point of a molecule in our DFT code, with a search for lower electronic states (48 atoms): 35 s on one H100.", "HSE06-D3(BJ) single point of a molecule in our DFT code, with a search for lower electronic states (4 atoms): 23 s on 8 vCPUs (AMD EPYC).", "ωB97M-V single point of a molecule in our DFT code, with a search for lower electronic states (4 atoms): 58 s on 8 vCPUs (AMD EPYC).", "r²SCAN+rVV10 single point of the bulk crystal in our DFT code, with a search for lower electronic states (8 atoms): 4 s on 16 vCPUs (AMD EPYC).", "rev-vdW-DF2 single point of the bulk crystal in our DFT code, with a search for lower electronic states (8 atoms): 5 s on 16 vCPUs (AMD EPYC).", "RPBE single point of the bulk crystal in our DFT code, with a search for lower electronic states (8 atoms): 4 s on 16 vCPUs (AMD EPYC).", "HSE06-D3(BJ) single point of the bulk crystal in our DFT code, with a search for lower electronic states (8 atoms): 83 s on 16 vCPUs (AMD EPYC).", "ωB97M-V single point of the bulk crystal in our DFT code, with a search for lower electronic states (8 atoms): 22 s on one H200."]}